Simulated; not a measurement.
{"formula": "MnRh2Ir5", "space_group": "I4/mmm", "property": "Mössbauer parameters", "of": {"nucleus": "193Ir"}, "method": {"name": "r²SCAN", "program": "dft", "known_error": "These runs use the DFT code's usual PAW data, as the ground state did."}, "notes": ["The hyperfine field rests on the calculated magnetic order, leaves out its orbital and dipolar parts, which can be as large, and isn't given as a value. It has hardly been tested at this nucleus, and may be several times off.", "Spin–orbit coupling is left out, which can move the gradients at and beside Ir. In our tests it moved some heavy elements' by next to nothing, and Bi's in Bi₂Se₃ by over half.", "The gradients are those of the magnetic state, whose order, uneven filling of the orbitals or slight distortion can give a site a gradient or an asymmetry that the structure's symmetry forbids.", "The remaining notes are on the crystal's structure and ground state.", "r²SCAN can give a metal moments that are too large, or that the real one lacks, and can choose the wrong order."], "values": {"sites": {"Ir1": {"isomer_shift_mm_per_s": 0.39, "quadrupole_splitting_mm_per_s": -1.23, "Vzz_1e21_V_per_m2": -7.95, "asymmetry": 0, "Vzz_axis": "along c", "contact_hyperfine_field_T": null}, "Ir2": {"isomer_shift_mm_per_s": 0.46, "quadrupole_splitting_mm_per_s": -0.56, "Vzz_1e21_V_per_m2": -3.57, "asymmetry": 0.31, "Vzz_axis": "at right angles to c", "contact_hyperfine_field_T": null}}, "mean_isomer_shift_mm_per_s": 0.45}, "structure": {"cell": {"a": 3.814, "c": 15.328}, "sites": [["Mn", "2a", 0, 0, 0], ["Rh", "4e", 0, 0, 0.2495], ["Ir", "2b", 0, 0, 0.5], ["Ir", "8g", 0, 0.5, 0.1245]], "relaxed_in": "r²SCAN", "starting_structure": "a calculated one from the Alexandria database"}, "ground_state": {"method": "r²SCAN", "program": "dft", "energy_above_hull_meV_per_atom": 18, "magnetic_order": "ferromagnetic"}, "notes_on_the_results": {"notes": ["The parameters are for atoms at rest. Velocities are for the γ ray of 73 keV. The splitting has the sign of eQVzz, for the ground level's tabulated quadrupole moment Q of +751 mb (Stone, IAEA, INDC(NDS)-0833, 2021). A site's number counts its element's sites in the structure's order.", "At Ir1 the calculation gives a contact hyperfine field of −51.4 T, counted as positive along the crystal's net spin moment.", "At Ir2 the calculation gives a contact hyperfine field of −28.8 T, counted as positive along the crystal's net spin moment.", "By Löwdin's projections in the DFT code, Ir1's d orbitals hold 7.91 electrons, and dxy + dx²−y² − (dxz + dyz)/2 − dz² is +0.08, with z along the axis of Vzz; Ir2's d orbitals hold 7.89 electrons, and dxy + dx²−y² − (dxz + dyz)/2 − dz² is +0.04, with z along the axis of Vzz. These counts move charge from anions to cations, so they compare only between sites with like neighbours, and to about 0.03 electron. A positive imbalance makes Vzz more positive, but uneven p orbitals, which aren't counted, often outweigh it.", "The isomer shift is against Ir metal, from the density at the nucleus by a straight line that is fitted to the measured shifts of 7 sites. So few sites make the known error itself unsure, and five of them are complex ions, which we calculated in salts of our own choice."]}, "run_times": {"this_property": ["r²SCAN single point with electric field gradients (8 atoms, 3,888 k-points, spin-polarised): 96 s on 16 vCPUs (Intel Xeon).", "r²SCAN single point with electric field gradients on a coarser k-mesh as a check (8 atoms, 1,728 k-points, spin-polarised): 4.7 min on 4 vCPUs (Intel Xeon).", "r²SCAN single point (8 atoms, 784 k-points, spin-polarised): 98 s on 4 vCPUs (AMD EPYC).", "Together these used 51 vCPU-minutes."]}}